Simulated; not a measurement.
{"material": "amorphous SiO₂/largely crystalline HfO₂ with an oxide layer of 50% P and 50% Y", "family": "dipole layers between amorphous silica and largely crystalline hafnia", "design": {"dopant": "P", "codopant": "Y", "share": 50}, "added_cations_1e14_per_cm2": {"P": 3.63, "Y": 3.63}, "method": "Learned potentials made this structure. NEP89 quenched the two films, and PET-MAD relaxed them, and then, with every mass set to 25 u, melted the middle of the stack at 5000 K, held it at 3200 K for 4.5 ps, cooled it to 1400 K in 9 ps and then to 100 K, and relaxed it. r²SCAN at 500 eV (PAW, Γ point, dipole correction) then relaxed it for up to 12 steps, towards 0.12 eV/Å. Atoms tagged 0 stayed where the potentials put them, and those tagged 2 moved as one body. A threshold shift is the vacuum step of a blank, which is the same stack with a layer of HfO₂, less this stack's. In trials with P alone, no chain of bonds joined the silica to the hafnia in 3 of 16 cells. The shift of such a cell is that of two separate faces with the oxide between them, and not of a bonded gate stack.", "check_against_measurements": "This method missed its check: for six elements, differences between mean shifts were 0.32 V off, where 0.25 was allowed and predicting no change gives 0.44. That supports a large change's direction, and not its size. The other quantities are unchecked. No measured shift was compared for P. Measured with Y alone, in other stacks: −0.14 V for 0.1 nm of its oxide, and −0.22 V for 0.7 nm (Zheng et al., IEEE Transactions on Electron Devices, 2022).", "limits": "There is no silicon channel, gate metal or fixed charge, and the layer was put at the interface by hand. The potentials have no explicit long-range electrostatics. PET-MAD's energies favour large dipoles more than r²SCAN's do, so it probably exaggerates differences between layers. The slab's free faces can set its gap.", "note": "This is one small glass. Its step scatters by about 0.8 V from glass to glass, so only the mean of many is a prediction. A state's shares are as the DFT code divides it among the atoms, and another division would give other shares.", "caution": "Some of these results are doubtful; see the notes after them.", "zero_of_the_shifts": "The blank only adds HfO₂ to HfO₂, which should shift nothing, yet its vacuum step lies 0.26 ± 0.05 V from that of the stack with no layer, for an unknown cause. So the zero of these shifts is unsure by about that much, and those from the blank were mostly more negative than the measured ones.", "threshold_shift_of_all_cells_V": {"mean": -0.352, "standard_error": 0.103, "cells": 126, "mean_from_the_stack_with_no_layer": -0.091}, "r2SCAN": {"vacuum_step_hafnia_less_silica_eV": -0.716, "slab_gap_eV": 3.629, "highest_filled_state_shares": {"Si": 0.03, "O": 0.95, "Hf": 0.0, "P": 0.0, "Y": 0.01}, "lowest_empty_state_shares": {"Si": 0.0, "O": 0.43, "Hf": 0.57, "P": 0.0, "Y": 0.0}, "threshold_shift_V": 0.319, "largest_force_left_eV_per_angstrom": 0.08, "dopants": {"P": {"effective_coordination_number": 3.89, "oxygen_bond_angstrom": 1.536, "share_of_its_oxygens_on_Si": 0.19, "share_of_its_oxygens_on_Hf": 0.56}, "Y": {"effective_coordination_number": 4.9, "oxygen_bond_angstrom": 2.244, "share_of_its_oxygens_on_Si": 0.4, "share_of_its_oxygens_on_Hf": 0.5}}, "Si_O_Si_bridges": 42, "oxygens_on_one_Si": 12, "O_O_bonds": 0}, "structure_from_the_learned_potentials": {"cell_angstrom": [10.5, 10.5, 31.0], "elements": "Si O O Si Si Si Si O O Si Si O Si O O O O O O Si O O Si O O O O Si O Si O Si O O O O O O Si O O O Si O Si O Si Si O Si O Si Si O O Si O O O O O O O Si O Si O O O O O O O O O O Hf O O O O O O Hf Hf O Hf Hf Hf Hf O Hf O O Hf Hf Hf O O O O O O Hf Hf O O O O O O O Hf O O Hf O O O O O Hf O Hf O O O O O O O Hf O Hf O Hf Hf O O O Hf O Hf Hf O O P O O O O P O O O O O Y O P O O O Y P O Y Y", "tags": "111001111100101010001101100110101000101010111000011100101001101101110101111211211211111112111211211121221121112122111221211122121221121121112211111111111111111111111111", "positions_angstrom": [[7.321, 1.09, 17.63], [4.037, 4.112, 11.053], [2.648, 8.237, 11.05], [3.596, 3.694, 6.784], [5.059, 10.08, 8.604], [7.32, 4.428, 12.355], [2.081, 5.488, 13.997], [8.498, 0.644, 16.644], [10.31, 2.316, 13.97], [1.212, 7.369, 15.921], [6.963, 6.134, 8.371], [6.933, 4.547, 8.662], [1.558, 7.275, 11.784], [4.485, 0.013, 5.393], [5.94, 2.19, 15.163], [4.47, 0.942, 7.908], [1.54, 0.889, 12.097], [0.477, 1.61, 8.051], [4.698, 9.013, 7.456], [1.615, 8.083, 7.243], [3.379, 4.567, 13.667], [10.067, 5.661, 9.53], [4.222, 6.594, 6.737], [8.608, 4.237, 13.331], [7.728, 3.67, 10.985], [10.227, 4.294, 7.393], [6.672, 10.283, 8.77], [4.049, 8.932, 11.32], [3.86, 2.168, 12.854], [5.058, 1.201, 6.39], [7.099, 4.42, 15.841], [3.952, 9.093, 5.992], [10.0, 10.494, 9.842], [4.401, 7.62, 5.456], [2.312, 8.982, 6.033], [0.42, 6.954, 7.17], [10.054, 7.314, 15.883], [8.428, 6.353, 7.669], [4.203, 3.057, 9.787], [5.656, 6.439, 7.479], [0.211, 8.078, 11.927], [4.059, 3.789, 8.331], [3.039, 1.155, 11.778], [3.316, 1.77, 10.299], [7.147, 3.22, 9.547], [4.502, 2.638, 5.94], [7.608, 0.792, 7.871], [0.862, 3.185, 7.868], [8.03, 2.126, 8.743], [6.7, 7.362, 11.365], [4.819, 6.16, 17.647], [0.609, 4.728, 10.375], [9.959, 5.845, 7.909], [2.048, 3.235, 6.768], [10.478, 3.73, 11.503], [10.395, 0.1, 8.304], [6.884, 7.064, 9.765], [1.39, 3.783, 9.295], [3.802, 5.15, 6.135], [4.426, 9.682, 9.971], [3.871, 10.263, 12.308], [8.996, 0.065, 7.442], [2.254, 6.865, 13.197], [4.312, 3.764, 12.62], [0.916, 9.347, 8.044], [10.148, 3.652, 13.109], [5.725, 2.518, 9.854], [7.607, 8.52, 12.119], [6.688, 1.162, 6.555], [1.575, 5.823, 11.036], [2.917, 7.122, 7.651], [7.054, 6.001, 12.136], [4.048, 7.417, 22.425], [3.171, 7.452, 19.874], [4.017, 4.681, 20.612], [6.794, 0.259, 25.607], [7.115, 10.357, 20.898], [6.069, 4.595, 18.945], [8.724, 6.036, 23.966], [9.19, 10.248, 20.94], [3.867, 2.083, 21.667], [9.988, 3.995, 23.225], [0.246, 9.996, 17.022], [0.228, 2.34, 22.141], [3.918, 4.199, 18.496], [5.271, 0.026, 20.154], [0.065, 10.202, 19.244], [5.932, 5.123, 21.142], [7.831, 3.311, 19.677], [5.322, 5.836, 24.476], [9.16, 7.572, 21.815], [5.552, 2.385, 22.829], [5.265, 8.65, 18.451], [3.634, 9.427, 24.434], [4.567, 8.418, 20.774], [10.382, 5.92, 22.639], [7.661, 7.614, 23.26], [3.495, 9.907, 21.68], [0.373, 1.669, 18.52], [1.73, 8.692, 15.172], [6.706, 4.837, 25.45], [1.932, 5.965, 15.542], [0.426, 7.537, 23.73], [5.554, 9.878, 24.416], [1.51, 6.784, 19.235], [6.687, 8.54, 21.519], [7.468, 2.702, 23.517], [6.418, 6.018, 22.797], [6.349, 3.105, 21.086], [0.437, 8.371, 20.064], [2.046, 2.499, 23.351], [7.939, 5.273, 20.543], [2.798, 0.571, 23.179], [6.12, 7.906, 24.586], [2.054, 4.861, 18.575], [9.027, 6.997, 19.707], [8.96, 3.982, 18.283], [6.44, 0.291, 22.799], [4.68, 4.123, 23.453], [1.45, 3.476, 20.878], [3.568, 6.567, 24.978], [2.829, 4.033, 22.198], [10.126, 6.258, 18.263], [8.949, 9.051, 16.45], [8.603, 9.293, 23.878], [9.947, 0.827, 23.322], [8.892, 8.885, 18.539], [8.959, 2.423, 25.556], [9.488, 2.82, 20.603], [1.895, 5.662, 22.944], [4.514, 1.313, 24.003], [2.366, 9.721, 16.792], [0.323, 3.703, 16.746], [8.236, 0.952, 24.437], [0.152, 5.844, 20.612], [10.23, 9.35, 22.605], [8.36, 4.078, 24.651], [5.941, 0.284, 17.355], [1.304, 0.747, 21.188], [4.412, 9.373, 16.187], [2.518, 7.694, 23.734], [1.513, 9.626, 23.482], [3.289, 0.848, 20.106], [0.38, 3.589, 18.899], [7.684, 1.157, 19.22], [0.65, 4.778, 13.745], [6.055, 6.146, 18.487], [5.893, 3.874, 12.934], [3.572, 2.333, 18.83], [5.831, 6.77, 19.919], [4.731, 3.738, 16.645], [6.118, 3.318, 16.17], [2.492, 0.891, 15.742], [7.463, 6.516, 18.047], [6.214, 9.918, 13.782], [2.222, 10.167, 18.805], [8.56, 9.176, 14.398], [4.547, 0.628, 14.536], [8.276, 0.332, 12.581], [7.614, 9.659, 13.26], [6.875, 8.682, 16.468], [1.784, 7.699, 17.428], [6.816, 2.626, 17.466], [0.338, 1.711, 16.013], [5.638, 9.248, 17.148], [5.179, 7.856, 11.704], [9.2, 5.189, 16.498], [10.283, 10.194, 11.83]]}, "structure_after_r2SCAN": {"cell_angstrom": [10.5, 10.5, 31.0], "elements": "Si O O Si Si Si Si O O Si Si O Si O O O O O O Si O O Si O O O O Si O Si O Si O O O O O O Si O O O Si O Si O Si Si O Si O Si Si O O Si O O O O O O O Si O Si O O O O O O O O O O Hf O O O O O O Hf Hf O Hf Hf Hf Hf O Hf O O Hf Hf Hf O O O O O O Hf Hf O O O O O O O Hf O O Hf O O O O O Hf O Hf O O O O O O O Hf O Hf O Hf Hf O O O Hf O Hf Hf O O P O O O O P O O O O O Y O P O O O Y P O Y Y", "tags": "111001111100101010001101100110101000101010111000011100101001101101110101111211211211111112111211211121221121112122111221211122121221121121112211111111111111111111111111", "positions_angstrom": [[7.503, 1.049, 17.43], [4.034, 4.119, 11.021], [2.718, 8.222, 11.075], [3.596, 3.694, 6.784], [5.059, 10.08, 8.604], [7.36, 4.452, 12.331], [2.094, 5.431, 13.969], [8.683, 0.583, 16.467], [10.383, 2.298, 13.917], [1.384, 7.374, 15.81], [6.963, 6.134, 8.371], [6.933, 4.547, 8.662], [1.609, 7.256, 11.764], [4.485, 0.013, 5.393], [6.26, 2.193, 14.968], [4.47, 0.942, 7.908], [1.621, 0.87, 12.128], [0.477, 1.61, 8.051], [4.698, 9.013, 7.456], [1.615, 8.083, 7.243], [3.343, 4.466, 13.628], [10.062, 5.662, 9.53], [4.222, 6.594, 6.737], [8.631, 4.198, 13.305], [7.747, 3.672, 10.97], [10.227, 4.294, 7.393], [6.672, 10.283, 8.77], [4.119, 8.916, 11.334], [3.983, 2.15, 12.798], [5.058, 1.201, 6.39], [7.333, 4.444, 15.714], [3.952, 9.093, 5.992], [10.022, 10.497, 9.846], [4.401, 7.62, 5.456], [2.312, 8.982, 6.033], [0.42, 6.954, 7.17], [10.237, 7.329, 15.739], [8.428, 6.353, 7.669], [4.209, 3.046, 9.774], [5.656, 6.439, 7.479], [0.266, 8.059, 11.907], [4.059, 3.789, 8.331], [3.114, 1.128, 11.772], [3.334, 1.754, 10.286], [7.149, 3.219, 9.542], [4.502, 2.638, 5.94], [7.608, 0.792, 7.871], [0.862, 3.185, 7.868], [8.03, 2.126, 8.743], [6.775, 7.377, 11.343], [5.111, 6.143, 17.388], [0.625, 4.744, 10.359], [9.959, 5.845, 7.909], [2.048, 3.235, 6.768], [10.528, 3.752, 11.502], [10.395, 0.1, 8.304], [6.898, 7.068, 9.747], [1.39, 3.783, 9.295], [3.802, 5.15, 6.135], [4.447, 9.665, 9.971], [3.964, 10.254, 12.308], [8.996, 0.065, 7.442], [2.291, 6.795, 13.163], [4.34, 3.763, 12.574], [0.916, 9.347, 8.044], [10.168, 3.64, 13.089], [5.731, 2.515, 9.86], [7.701, 8.561, 12.015], [6.688, 1.162, 6.555], [1.621, 5.83, 10.976], [2.917, 7.122, 7.651], [7.178, 6.037, 12.123], [4.362, 7.336, 22.207], [3.445, 7.34, 19.698], [4.277, 4.615, 20.398], [7.077, 0.186, 25.389], [7.403, 10.28, 20.685], [6.318, 4.55, 18.722], [9.007, 5.962, 23.749], [9.467, 10.24, 20.758], [4.142, 2.025, 21.458], [10.271, 3.922, 23.007], [0.454, 9.97, 16.883], [0.487, 2.264, 21.923], [4.152, 4.186, 18.296], [5.551, -0.004, 19.965], [0.344, 10.174, 19.09], [6.181, 5.093, 20.927], [8.076, 3.243, 19.449], [5.605, 5.762, 24.258], [9.429, 7.494, 21.602], [5.833, 2.323, 22.612], [5.377, 8.665, 18.275], [3.918, 9.354, 24.217], [4.836, 8.363, 20.548], [10.662, 5.844, 22.437], [7.944, 7.54, 23.042], [3.755, 9.838, 21.449], [0.606, 1.643, 18.366], [1.932, 8.662, 15.025], [6.989, 4.764, 25.232], [2.043, 5.921, 15.512], [0.709, 7.463, 23.512], [5.837, 9.805, 24.198], [1.742, 6.77, 19.086], [6.972, 8.46, 21.268], [7.751, 2.629, 23.299], [6.713, 5.937, 22.587], [6.617, 3.088, 20.88], [0.746, 8.375, 19.985], [2.329, 2.425, 23.133], [8.185, 5.231, 20.33], [3.081, 0.497, 22.961], [6.403, 7.833, 24.369], [2.297, 4.851, 18.407], [9.235, 6.902, 19.52], [9.214, 3.983, 18.102], [6.722, 0.218, 22.581], [4.963, 4.049, 23.235], [1.713, 3.415, 20.679], [3.851, 6.494, 24.76], [3.106, 3.953, 21.992], [10.378, 6.253, 18.072], [9.139, 9.017, 16.337], [8.886, 9.22, 23.66], [10.23, 0.754, 23.104], [9.115, 8.843, 18.426], [9.242, 2.349, 25.338], [9.716, 2.776, 20.414], [2.178, 5.588, 22.726], [4.798, 1.24, 23.785], [2.592, 9.693, 16.62], [0.599, 3.666, 16.611], [8.519, 0.878, 24.219], [0.392, 5.762, 20.397], [10.527, 9.27, 22.373], [8.643, 4.005, 24.434], [6.096, 0.284, 17.125], [1.585, 0.698, 20.972], [4.603, 9.316, 15.986], [2.801, 7.621, 23.516], [1.796, 9.552, 23.265], [3.589, 0.816, 19.89], [0.628, 3.581, 18.736], [7.902, 1.091, 19.009], [0.603, 4.803, 13.794], [6.326, 6.085, 18.247], [5.902, 3.971, 12.901], [3.85, 2.321, 18.626], [6.102, 6.727, 19.67], [4.969, 3.682, 16.438], [6.377, 3.314, 15.988], [2.719, 0.883, 15.61], [7.737, 6.464, 17.826], [6.348, 9.871, 13.747], [2.493, 10.147, 18.616], [8.732, 9.159, 14.267], [4.762, 0.672, 14.468], [8.348, 0.371, 12.522], [7.736, 9.666, 13.187], [7.066, 8.651, 16.371], [1.975, 7.722, 17.303], [7.071, 2.605, 17.287], [0.558, 1.673, 15.906], [5.803, 9.229, 16.974], [5.257, 7.851, 11.716], [9.488, 5.154, 16.285], [10.36, 10.178, 11.826]]}, "notes_on_the_results": {"known_limit": "The melt's height was fixed by an assumed volume for each oxide, mostly near its crystal's, so the added thickness largely repeats that input, and says little about which volumes suit a glass. Also, the blank's own HfO₂ opens about two Si–O–Si bridges a cell, and leaves about four more oxygens on one Si, so a gain in bridges against the blank needn't mean that a layer makes any. "}, "run_times": ["melt and quench of 2 cells with the learned potential PET-MAD, 64 runs (168 atoms): 2,067 to 4,628 s each on 4 vCPUs (AMD EPYC, Intel Xeon).", "r²SCAN relaxation, 128 runs (168 atoms): 126 to 1,154 s each on 16 vCPUs (AMD EPYC, Intel Xeon).", "HSE06 single point, 4 runs (168 atoms): 426 to 1,003 s each on 16 vCPUs (AMD EPYC, Intel Xeon)."]}